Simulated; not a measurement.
{"formula": "SrHg(SeO3)2", "space_group": "R-3", "property": "spin–orbit splittings at the band edges", "method": {"name": "r²SCAN with spin–orbit coupling", "program": "dft", "known_error": "In our tests on 11 semiconductors with no atom heavier than tellurium, r²SCAN's split-off energies were typically 5% under the measured ones (in Carrier and Wei, arXiv:cond-mat/0403409), while its gaps are usually too narrow, and its spin splittings have had only one test against measurement (Sakano et al., arXiv:1205.3005)."}, "notes": ["The bands, and so the gap, were made self-consistent with spin–orbit coupling, with no atom moved.", "The crystal has an inversion, which with time reversal keeps every level twofold, so no band's spins are split.", "Coordinates of k are in the reciprocal axes of the conventional cell.", "The remaining notes are on the crystal's structure and ground state.", "The gap in r²SCAN is typically 20 to 30% too narrow, by our tests."], "values": {"r²SCAN_gap_without_the_coupling_eV": 2.61, "r²SCAN_gap_with_the_coupling_eV": 2.61, "valence_top_at": "zone-boundary point k = (0, 0, 1.5)", "conduction_bottom_at": "Γ", "valence_spin_splitting_meV": 0, "valence_spin_splitting_coefficient_α_eV_Å": 0, "conduction_spin_splitting_meV": 0, "conduction_spin_splitting_coefficient_α_eV_Å": 0}, "structure": {"cell": {"a": 5.524, "c": 17.979}, "sites": [["Sr", "3a", 0, 0, 0], ["Hg", "3b", 0, 0, 0.5], ["Se", "6c", 0, 0, 0.2102], ["O", "18f", 0.0309, 0.2938, 0.2509]], "relaxed_in": "r²SCAN", "starting_structure": "a calculated one from the Alexandria database"}, "ground_state": {"method": "r²SCAN", "program": "dft", "energy_above_hull_meV_per_atom": 75, "magnetic_order": "none"}, "notes_on_the_results": {"notes": ["Without the coupling, neither edge is a threefold level that lies clear of the other bands, so no split-off energy is given."]}, "run_times": {"this_property": ["r²SCAN+SOC single point with band energies (10 atoms, 4×4×4 k-mesh, with a search for the band edges over many further k-points): 9 s on 16 vCPUs (Intel Xeon)."]}}